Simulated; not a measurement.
{"formula": "Zr2PdCu3In2", "space_group": "P-4m2", "property": "relaxed structure and formation energy", "method": {"name": "r²SCAN", "program": "dft", "known_error": "On alloys and other crystals with few anions or none in our tests, it missed measured formation enthalpies by 0.05 eV per atom and volumes by 1.5% on average. Its competing phases and elements may have used any of our builds. Put on one zero, their energies agreed within 0.13 meV per atom in nine of ten, but about one magnetic run in fifty ended in another state."}, "notes": ["A learned potential took the relaxation's first steps, and DFT finished it. No distortion of lower symmetry was looked for, except any that an order of spins or orbitals brings, so the crystal may be unstable against one.", "The hull is built from a list of measured and predicted phases of these elements, in the same method. Most of those were relaxed by a learned potential and then loosely by DFT, which in a few left the potential's cell as it was.", "In our tests the cohesive energies of 22 transition metals missed by 0.4 eV per atom on average, and a compound carries its elements' errors in proportion.", "The states at the Fermi level are averaged over about 0.1 eV.", "A label such as Cu1 counts that element's sites, in the structure's order.", "Our list of phases has no other structure of this formula, so none was compared."], "values": {"formation_energy_eV_per_atom": -0.413, "energy_above_hull_meV_per_atom": 0, "cohesive_energy_eV_per_atom": 4.41, "band_gap_eV": 0.0, "states_at_fermi_level_per_eV_per_atom": 0.24, "unenhanced_sommerfeld_coefficient_mJ_per_K2_per_mol_of_atoms": 0.57, "density_g_per_cm3": 8.81, "volume_Å3_per_atom": 16.7, "magnetic_order": "none", "dimensions_of_bonding": 3, "is_polar": false, "nearest_neighbours_Å": {"Cu–In": 2.77, "Zr–Cu": 2.78, "Zr–Pd": 2.8}, "neighbours": {"Zr": "6 Cu (4 at 2.78 and 2 at 2.80 Å), 2 Pd at 2.80 Å and 6 In (1 at 3.17, 4 at 3.22 and 1 at 3.28 Å)", "Pd": "4 Zr at 2.80 Å, 4 In at 2.81 Å and 6 Cu at 3.22 Å", "Cu1": "4 Zr at 2.80 Å, 4 In at 2.81 Å, 4 Pd at 3.22 Å and 2 Cu at 3.22 Å", "Cu2": "4 In at 2.77 Å, 4 Zr at 2.78 Å and 6 Cu at 3.22 Å", "Cu3": "4 In at 2.77 Å, 4 Zr at 2.78 Å, 4 Cu at 3.22 Å and 2 Pd at 3.22 Å", "In": "6 Cu (4 at 2.77 and 2 at 2.81 Å), 2 Pd at 2.81 Å and 6 Zr (1 at 3.17, 4 at 3.22 and 1 at 3.28 Å)"}, "lowest_mixture_of_other_formulas": [{"formula": "Cu2ZrIn", "space_group": "Fm-3m", "share_of_atoms": 0.5, "formation_energy_eV_per_atom": -0.281, "structure_is_from": "the Materials Project"}, {"formula": "ZrPdCuIn", "space_group": "F-43m", "share_of_atoms": 0.5, "formation_energy_eV_per_atom": -0.532, "structure_is_from": "our own calculations"}], "energy_above_that_mixture_meV_per_atom": -7}, "structure": {"cell": {"a": 4.553, "c": 6.444}, "sites": [["Zr", "2g", 0, 0.5, 0.2538], ["Pd", "1a", 0, 0, 0], ["Cu", "1b", 0.5, 0.5, 0], ["Cu", "1c", 0.5, 0.5, 0.5], ["Cu", "1d", 0, 0, 0.5], ["In", "2g", 0, 0.5, 0.7454]], "relaxed_in": "r²SCAN", "before_relaxation": {"source": "a calculated one from the Open Quantum Materials Database", "space_group": "P-4m2", "cell": {"a": 4.576, "c": 6.484}, "sites": [["Zr", "2g", 0, 0.5, 0.2538], ["Pd", "1a", 0, 0, 0], ["Cu", "1b", 0.5, 0.5, 0], ["Cu", "1c", 0.5, 0.5, 0.5], ["Cu", "1d", 0, 0, 0.5], ["In", "2g", 0, 0.5, 0.746]]}}, "notes_on_the_results": {"notes": ["The formation energy is relative to ω-Zr (lower in r²SCAN than its usual form), fcc Pd (ferromagnetic in r²SCAN, unlike the real metal; the moments lower that metal by about 10 meV per Pd atom), fcc Cu and tetragonal In.", "The relaxed crystal is itself among the listed phases, one from OQMD.", "No lower state came from starting with parallel spins."]}, "run_times": {"relaxation_and_ground_state": ["The learned potential PET-MAD, first guess at the structure, which DFT may not use (8 atoms): 18 s on 4 vCPUs (Intel Xeon).", "r²SCAN single point, 5 runs (8 atoms): from 8 s (256 k-points, light settings) to 19 s (640 k-points) on 4 vCPUs (AMD EPYC), summing to 68 s.", "r²SCAN relaxation (8 atoms, 256 k-points, 5 steps): 22 s on 4 vCPUs (AMD EPYC).", "r²SCAN single point with band energies (8 atoms, 360 k-points, bands at 157 k-points): 30 s on 4 vCPUs (AMD EPYC).", "Together these used 9.2 vCPU-minutes."]}}